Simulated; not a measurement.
{"formula": "RbCeCr2O8", "space_group": "C2/m", "property": "effective masses", "method": {"name": "r²SCAN+U without spin–orbit coupling or phonons, as the bare bands' conductivity masses, averaged over each edge's carriers at 300 K", "program": "The DFT code and BoltzTraP2 26.3.1"}, "notes": ["A carrier's mass is the harmonic mean over directions.", "The distance to the next band is the least at one k-point, among the states within 0.1 eV of the edge.", "A density-of-states mass is that of one band with both spins which would hold as many carriers.", "The moments are held in their order, which a real crystal may have lost at 300 K. Another order, even of nearly the same energy, can halve or double a heavy mass.", "Values are capped at 50 mₑ. A heavier mass is only rough, and the interpolation's noise can make it far too light.", "These masses can depend strongly on the U, and with the same U two codes differed by a quarter in one of our tests. Real carriers in such a crystal may hop as small polarons, which are left out.", "Coordinates of k are in the reciprocal axes of the conventional cell.", "The remaining notes are on the crystal's structure and ground state.", "In our tests on UO₂, CeO₂ and CeF₃, the gap in r²SCAN+U was about 1 to 3 eV too narrow (against the measured gaps in Chen and Kaltsoyannis, J. Phys. Chem. C 126, 11426, 2022; Lukens et al., Chemical Science, 2023; and Itoh et al., Journal of Luminescence, 2009).", "r²SCAN+U can choose the wrong magnetic order, or give one to a crystal that really has none."], "caution": "Some of these results are doubtful; see the notes after them.", "values": {"electron_mass_mₑ": 1.9, "electron_masses_by_direction_mₑ": {"along b": 0.91, "along a": 2.2, "normal to the ab plane": 18}, "electron_density_of_states_mass_mₑ": 1.5, "effective_density_of_conduction_states_at_300_K_per_cm3": 4.4e+19, "conduction_bottom_at": "Γ", "distance_to_the_next_conduction_band_of_its_spin_eV": 0.08, "distance_to_the_conduction_bottom_of_the_other_spin_eV": 0.16, "hole_mass_mₑ": 7.4, "hole_masses_by_direction_mₑ": {"along b": 2.5, "along a": "over 50", "normal to the ab plane": "over 50"}, "hole_density_of_states_mass_mₑ": 8.8, "effective_density_of_valence_states_at_300_K_per_cm3": 6.6e+20, "valence_top_at": "zone-boundary point k = (1, 0, 0)", "distance_to_the_next_valence_band_of_its_spin_eV": 2.71, "distance_to_the_valence_top_of_the_other_spin_eV": 2.74}, "structure": {"cell": {"a": 9.123, "b": 5.865, "c": 8.535, "beta": 93.92}, "sites": [["Rb", "2a", 0, 0, 0], ["Ce", "2c", 0, 0, 0.5], ["Cr", "4i", 0.3804, 0, 0.7216], ["O", "4i", 0.2537, 0, 0.574], ["O", "4i", 0.3093, 0, 0.8875], ["O", "8j", 0.0176, 0.2675, 0.2936]], "relaxed_in": "r²SCAN+U (U = 1 eV on Ce and 1 eV on Cr)", "starting_structure": "a calculated one from the Alexandria database"}, "ground_state": {"method": "r²SCAN+U", "program": "dft", "energy_above_hull_meV_per_atom": 59, "magnetic_order": "ferromagnetic", "kind_of_order_is_decided_in_this_method": false}, "notes_on_the_results": {"notes": ["Holes, whose edge lies at the zone-boundary point k = (1, 0, 0): 2.53 mₑ along b, 120 along a and 5200 normal to the ab plane, with a harmonic mean of 7.44. Their density-of-states mass, that of one band with both spins which would hold as many carriers as all their valleys do, is 8.82 mₑ. At the edge's own wavevector, the next band of its spin lies 2.88 eV lower. Among the states within 0.1 eV of the edge, that vertical distance falls to about 2.71 eV. The other spin's edge lies about 2.74 eV lower.", "The gap of these bands, 0.24 eV, is well under HSE06's, 1.69, so their edges may be other states than the real ones, or have other shapes.", "The conduction band may be cerium's 4f, which r²SCAN misplaces.", "The remaining notes are on the crystal's structure and ground state.", "The magnetic order is undecided, since the lowest states are too close to rank with confidence."], "on_the_method": {"known_error": "We have no test on magnets or on bands as narrow as its holes', whose masses depend strongly on the functional and the U, and whose real carriers often hop as small polarons."}}, "run_times": {"this_property": ["r²SCAN+U single point with band energies, 6 runs (12 atoms, 196 k-points, spin-polarised): from 38 s (bands at 1 k-point) to 56 s (bands at 320 k-points) on 16 vCPUs (Intel Xeon), summing to 4.7 min.", "BoltzTraP2, band interpolation and Boltzmann transport (12 atoms, 8 bands, 549 irreducible k-points): 9 s on 4 vCPUs (AMD EPYC).", "Together these used 76 vCPU-minutes."]}}